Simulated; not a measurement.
{"formula": "Sr3MoO6", "space_group": "C2/m", "property": "orbital make-up of the electronic states", "method": {"name": "r²SCAN, with Löwdin's projections of the states", "program": "our DFT code", "known_error": "In our tests on 61 crystals, our DFT code and VASP agreed within 0.05 eV on a centre and 1 point on a share nine times in ten, but another choice of orbitals often changes a share by 10 to 60% of itself, and typically moves a centre by 0.1 eV, or by 0.3 for an early metal's d and 0.7 for a metal's p."}, "notes": ["Our DFT code projects the states on free atoms' orbitals, made orthogonal by Löwdin's method, and our own script averages over energy, so counts and shares are approximate.", "A shell's centre is the mean energy of the middle 80% of its filled states, over all its element's atoms, and its marks are the means around their 10% and 90% points. Its count includes its share of the bonds, so a formally empty shell has one too.", "What a shell has below the lowest energy that is counted, as in the 2s bands of N, O and F, is left out, so its count can be short.", "Energies are from the valence-band top, and states are counted down to −12 eV. A shell may have gaps between its marks, so its centre is a mean and needn't be a level. Weight in a distant band can pull a mark far out, and the centre too.", "The shares of the highest filled and the lowest empty state are means over any states that are degenerate with them. Those within 0.3 eV can differ, since a flatter band nearby can outweigh that state.", "The rest of the states lies in shells that aren't named, such as most elements' outer s, or in no orbital, as between the atoms. Most metals' empty p shells aren't projected on, so their neighbours' counts and shares take in part of that weight.", "The empty d shell of Sr is projected on for the shares, and not for the counts.", "The d shell of Sr is wide enough to take in part of the neighbours' states, so its weight in the filled states can be too high.", "The remaining notes are on the crystal's structure and ground state.", "The gap in r²SCAN is typically 20 to 30% too narrow, by our tests."], "values": {"filled_shells": {"Mo 4d": {"electrons_per_atom": 3.3, "centre_eV": -3.91, "lower_mark_eV": -4.3, "upper_mark_eV": -3.6}, "O 2p": {"electrons_per_atom": 5.1, "centre_eV": -1.72, "lower_mark_eV": -4.0, "upper_mark_eV": -0.4}}, "shares_within_0.3_eV_of_the_valence_band_top_percent": {"O 2p": 95, "Sr 4d": 3, "the rest": 2}, "shares_within_0.3_eV_of_the_conduction_band_bottom_percent": {"Mo 4d": 62, "O 2p": 20, "Sr 4d": 15, "the rest": 4}, "shares_of_the_highest_filled_state_percent": {"O 2p": 96, "Sr 4d": 1, "the rest": 2}, "shares_of_the_lowest_empty_state_percent": {"Mo 4d": 64, "Sr 4d": 19, "O 2p": 13, "the rest": 4}}, "structure": {"cell": {"a": 10.072, "b": 5.887, "c": 5.981, "beta": 123.44}, "sites": [["Sr", "2a", 0, 0, 0], ["Sr", "4i", 0.2442, 0, 0.7227], ["Mo", "2d", 0, 0.5, 0.5], ["O", "4i", 0.2882, 0, 0.1796], ["O", "8j", 0.064, 0.271, 0.3481]], "relaxed_in": "r²SCAN", "starting_structure": "a calculated one from the Alexandria database"}, "ground_state": {"method": "r²SCAN", "program": "our DFT code", "energy_above_hull_meV_per_atom": 32, "magnetic_order": "none"}, "notes_on_the_results": {"notes": ["The remaining notes are on the crystal's structure and ground state.", "The crystal lies 32 meV per atom above another structure of this formula, one built by analogy with a form of Sr₃WO₆, in space group P1."]}, "run_times": {"this_property": ["Our DFT code, r²SCAN single point with density of states, 2 runs (10 atoms, 5×5×5 k-mesh, 1,584-point k-mesh for the density of states): 18 to 22 s each on 16 vCPUs (AMD EPYC).", "Of these, the runs added for the analysis of the shells (methods run: r²SCAN) used 4.8 vCPU-minutes.", "Of these, the runs added for the analysis of the band edges (methods run: r²SCAN) used 5.9 vCPU-minutes.", "A calculation may also rest on runs that weren't added for it."]}}